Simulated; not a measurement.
{"formula": "Y2ScAs2", "space_group": "P4/mbm", "property": "Bader charges", "method": {"name": "r²SCAN, with Bader's analysis of the density", "program": "our DFT code", "known_error": "In our tests on over 100 crystals, our DFT code's and VASP's mean charges of an element differed by 0.01 e in the median, and by about 0.3 e at most, in perchlorates, where our DFT code's match a calculation with all the electrons."}, "notes": ["A Bader charge is not an oxidation state: in a salt it's usually smaller, and in an alloy it also counts how the atoms share the space.", "Our own script averages the atoms' charges, and gives any maximum of the density on a bond between two like atoms of a non-metal or metalloid to those atoms.", "Electrons between the atoms, as in an electride, count as an atom's unless the density has a maximum there."], "caution": "The crystal's structure or ground state is in some doubt; see the notes after the results.", "values": {"mean_charges_e": {"Y": 1.56, "Sc": 0.82, "As": -1.97}, "mean_basin_volumes_Å3": {"Y": 16.7, "Sc": 19.4, "As": 30.5}}, "structure": {"cell": {"a": 7.55, "c": 3.993}, "sites": [["Y", "4g", 0.1557, 0.6557, 0], ["Sc", "2b", 0, 0, 0.5], ["As", "4h", 0.3463, 0.8463, 0.5]], "relaxed_in": "r²SCAN", "starting_structure": "a calculated one from the Alexandria database"}, "ground_state": {"method": "r²SCAN", "program": "our DFT code", "energy_above_hull_meV_per_atom": 82, "magnetic_order": "ferromagnetic"}, "notes_on_the_results": {"notes": ["The remaining notes are on the crystal's structure and ground state.", "DFT often gives a metal weak moments that the real one lacks, so this one's may not be real."]}, "run_times": {"this_property": ["Our DFT code, r²SCAN single point with Bader charges (10 atoms, 400 k-points, spin-polarised): 32 s on 16 vCPUs (Intel Xeon)."]}}